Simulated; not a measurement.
{"formula": "Fe3Sn", "space_group": "P6_3/mmc", "property": "dilute substitutional solute", "of": {"solute": "Cr"}, "method": {"name": "r²SCAN supercell, relaxed in a fixed cell and corrected for its strain", "program": "dft", "known_error": "In pure non-magnetic metals, plain r²SCAN missed 22 measured heats of solution by 0.13 eV on average and up to 0.5, 32 changes of volume by 0.6 Å³ and up to 3.8, with transition metals' the worst, and 18 bindings with a vacancy by 0.07 eV and up to 0.2, and all three heats at saturation were 0.3 to 0.7 eV too high; no compound was checked; no magnet was checked in this functional."}, "notes": ["One atom of Cr took the place of one of Fe or Sn in a ferromagnetic supercell of 48 atoms that repeats every 9.5 Å, and the atoms were relaxed in the fixed cell. Each of two unlike sites was calculated.", "The values leave out spin–orbit coupling.", "The remaining notes are on the crystal's structure and ground state.", "r²SCAN puts the magnetic metals Cr, Fe and Co too low in energy beside many of their compounds, so one that has been made can seem unstable, most of all where that element is among its competing phases. r²SCAN puts grey tin, the reference for Sn, about 0.1 eV per atom too far below white tin, the metal (against the real difference in Mehl et al., arXiv:2010.07168). So a metal's formation energy can be about 0.1 eV too high for each Sn atom, as our fit to measured intermetallics also finds, with a wide scatter. That changes its energy above the hull only where elemental Sn is a competing phase.", "r²SCAN can give a metal moments that are too large, or that the real one lacks, and can choose the wrong order."], "structure": {"cell": {"a": 5.484, "c": 4.351}, "sites": [["Fe", "6h", 0.8493, 0.6986, 0.25], ["Sn", "2c", "1/3", "2/3", 0.25]], "relaxed_in": "r²SCAN", "starting_structure": "a measured one from the Crystallography Open Database"}, "values": {"replaces": "Fe", "heat_of_solution_from_its_element_eV": 0.54, "chemical_potential_of_the_replaced_atom_for_that_heat_from_its_element_eV": 0.0, "heat_of_solution_at_saturation_eV": 0.54, "change_of_volume_Å3_per_solute_atom": 3.3, "solute_moment_μB": -3.1}, "ground_state": {"method": "r²SCAN", "program": "dft", "energy_above_hull_meV_per_atom": 64, "magnetic_order": "ferromagnetic"}, "notes_on_the_results": {"notes": ["Its heat of solution on Fe is 0.54 eV, counted from antiferromagnetic bcc Cr (space group Im-3m). By these energies the host lies above a mixture of other phases, and so can't grow in equilibrium. The conditions that those would set stand in for its growth, with a chemical potential, counted from the element at 0 K, of 0.00 eV for Fe. The heat would be 0.86 eV on Sn. None of the compounds of Cr that were calculated would form first in that growth, so the heat at saturation is the same. The higher the heat at saturation, the less dissolves. The host lies 64 meV per atom above its competing phases of other formulas, and is taken as level with them for the chemical potentials, which is a convention: setting them by the host and some of those phases could move a heat by many times that much. r²SCAN puts the magnetic metal Cr too low in energy beside many of its compounds, so a heat that is counted from it may be some tenths of an eV too high, above all where the solute loses its moment.", "With the Cr on Fe, relaxing moves the nearest atoms: 6 Fe by 0.01 Å outwards; 4 Sn by 0.04 Å outwards on average. The Cr ends 0.17 Å off the site, and as nearest neighbours has 8 Fe at 2.63 to 2.86 Å and 4 Sn at 2.75 Å. By the cell's stress and the host's bulk modulus, each atom of Cr would swell the crystal by 3.3 Å³, or 23% of a mean atom's volume. The Cr has a moment of 3.11 μB, against the host's. It changes the crystal's net moment by −5.95 μB.", "On Sn the Cr would change the volume by −5.9 Å³, has a moment of 3.64 μB against the host's, and has 12 Fe at 2.69 to 2.74 Å.", "No site between the atoms was calculated. Each cell was relaxed again after the Cr had been pushed 0.3 Å off its place, so that no symmetry could hold it. That gained no more than 0.02 eV. A lower form may still have been missed. Zero-point motion and the entropy of vibrations are left out."]}, "run_times": {"this_property": ["Choice of a supercell: 3 s on 16 vCPUs (Intel Xeon).", "r²SCAN single point (8 atoms, 1,296 k-points, spin-polarised): 47 s on 4 vCPUs (AMD EPYC).", "r²SCAN single point, 2 runs (8 atoms, 1,296 k-points, spin-polarised): 48 to 52 s each on 4 vCPUs (AMD EPYC).", "r²SCAN single point, 6 runs (48 atoms, spin-polarised): from 38 s (25 k-points) to 6.3 min (6×6×6 k-mesh) on 16 vCPUs (AMD EPYC), summing to 13 min.", "r²SCAN relaxation in a fixed cell, 6 runs (48 atoms, 25 k-points, spin-polarised): from 71 s (6 steps) to 5.0 min (8 steps) on 16 vCPUs, summing to 15 min.", "Together these used 7.6 vCPU-hours.", "Its runs, timed or not, include those on the perfect crystal, but not any shared ones behind its elements' energies and its competing phases."]}}